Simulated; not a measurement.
{"formula": "Tl3SbBr6", "space_group": "P2_1/c", "property": "electric field gradients and quadrupole couplings", "method": {"name": "r²SCAN+rVV10", "program": "dft", "known_error": "In our tests on 74 crystals, 83 quadrupole couplings of various elements lay typically 10% from the measured ones, and within 25% four times in five, though small ones can be far off."}, "notes": ["The gradients are for atoms at rest. Vzz is the tensor's principal value of largest size. A coupling is the size of eQVzz/h, for the isotope's tabulated quadrupole moment Q (Stone, IAEA, INDC(NDS)-0833, 2021). A site's number counts its element's sites in the structure's order.", "Spin–orbit coupling is left out, which can move the gradients at and beside Tl and Sb. In our tests it moved some heavy elements' by next to nothing, and Bi's in Bi₂Se₃ by over half.", "We haven't compared a gradient at Tl1 and Tl2 with measurement, so the known error doesn't cover it.", "The remaining notes are on the crystal's structure and ground state.", "Without spin–orbit coupling, the gap in r²SCAN+rVV10 of a halide of Tl or Pb is typically about 10% too narrow.", "With spin–orbit coupling a gap in r²SCAN+rVV10 is usually too narrow, so it needn't be nearer the real one than the gap without."], "caution": "Some of these results are doubtful; see the notes after them.", "values": {"sites": {"Tl1": {"Vzz_1e21_V_per_m2": 5.34, "asymmetry": 0.5}, "Tl2": {"Vzz_1e21_V_per_m2": -4.93, "asymmetry": 0.9}, "Sb": {"Vzz_1e21_V_per_m2": -0.7, "asymmetry": 0.52, "isotope": "121Sb", "quadrupole_coupling_size_MHz": 9.16, "highest_NQR_line_MHz": 2.62}, "Br1": {"Vzz_1e21_V_per_m2": 21.8, "asymmetry": 0.14, "Vzz_axis": "towards a neighbouring Sb", "isotope": "79Br", "quadrupole_coupling_size_MHz": 163, "highest_NQR_line_MHz": 81.5}, "Br2": {"Vzz_1e21_V_per_m2": 25.7, "asymmetry": 0.14, "Vzz_axis": "towards a neighbouring Sb", "isotope": "79Br", "quadrupole_coupling_size_MHz": 192, "highest_NQR_line_MHz": 96.2}, "Br3": {"Vzz_1e21_V_per_m2": 20.4, "asymmetry": 0.46, "Vzz_axis": "towards a neighbouring Sb", "isotope": "79Br", "quadrupole_coupling_size_MHz": 152, "highest_NQR_line_MHz": 78.7}}}, "structure": {"cell": {"a": 7.249, "b": 8.61, "c": 12.73, "beta": 120.52}, "sites": [["Tl", "2a", 0, 0, 0], ["Tl", "4e", 0.1929, 0.1013, 0.7493], ["Sb", "2d", 0.5, 0, 0.5], ["Br", "4e", 0.1245, 0.1585, 0.4498], ["Br", "4e", 0.2897, 0.7116, 0.428], ["Br", "4e", 0.4141, 0.0591, 0.2627]], "relaxed_in": "r²SCAN+rVV10", "starting_structure": "a calculated one from the Open Quantum Materials Database"}, "ground_state": {"method": "r²SCAN+rVV10", "program": "dft", "energy_above_hull_meV_per_atom": 19, "magnetic_order": "none"}, "notes_on_the_results": {"notes": ["By Löwdin's projections, Br1's p orbital along the axis of Vzz holds 1.64 electrons, and the two across it 1.85 each on average; Br2's p orbital along the axis of Vzz holds 1.62 electrons, and the two across it 1.87 each on average; Br3's p orbital along the axis of Vzz holds 1.65 electrons, and the two across it 1.84 each on average. These counts move charge from anions to cations, so they compare only between sites with like neighbours, and to about 0.03 electron. In our tests such counts followed large changes of a gradient, but not always those of about 10%.", "Where the asymmetry is near 1, Vzz's sign and axis say little.", "The remaining notes are on the crystal's structure and ground state.", "Another structure of this formula, one built by analogy with a form of Tl₃BiCl₆, in space group P4_2/m, lies 18 meV per atom below the crystal."]}, "run_times": {"this_property": ["r²SCAN+rVV10 single point with electric field gradients (20 atoms, 60 k-points): 26 s on 16 vCPUs (Intel Xeon).", "r²SCAN+rVV10 single point (20 atoms, 60 k-points): 34 s on 16 vCPUs (Intel Xeon).", "Together these used 16 vCPU-minutes."]}}